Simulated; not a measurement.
{"formula": "ZrTi2Te", "space_group": "Cmcm", "property": "magnetic moments under pressure", "method": {"name": "r²SCAN, from cells of slightly less and more volume with the shape and atoms relaxed, at 0 K", "program": "dft", "known_error": "In our tests of r²SCAN on three strongly magnetic metals, the net moment's fall with pressure was within 12% of the measured one in two of them, but three times too small in YFe₂, and in 29 crystals whose d ln m/d ln V was 1 or more, another meta-GGA found no magnetic order in half, and typically differed by a factor of two in the rest."}, "notes": ["The values leave out spin–orbit coupling.", "The remaining notes are on the crystal's structure and ground state.", "r²SCAN can give a metal moments that are too large, or that the real one lacks, and can choose the wrong order."], "structure": {"cell": {"a": 3.874, "b": 19.984, "c": 4.11}, "sites": [["Zr", "4c", 0, 0.1965, 0.25], ["Ti", "4c", 0, 0.5559, 0.25], ["Ti", "4c", 0, 0.9478, 0.25], ["Te", "4c", 0, 0.3429, 0.25]], "relaxed_in": "r²SCAN", "starting_structure": "a calculated one from the Alexandria database"}, "values": {"log_moment_slope_with_log_volume": 1.9, "hydrostatic_bulk_modulus_GPa": 114}, "ground_state": {"method": "r²SCAN", "program": "dft", "energy_above_hull_meV_per_atom": 4, "magnetic_order": "antiferromagnetic"}, "notes_on_the_results": {"notes": ["With 2% less and more volume (steps of 0.02 in ln V), and the shape and atoms relaxed, in the same magnetic order, the pressure changes by +2.39 and −2.18 GPa, which is a bulk modulus of 114 GPa. Each 1% of volume changes a by 0.49%, b by 0.37% and c by 0.14%.", "The integral of the spin density's size, which is 0.44 μB per atom, changes by −3.79% when squeezed and by +3.79% when stretched, so d ln m/d ln V is 1.90."]}, "run_times": {"this_property": ["r²SCAN relaxation in a fixed cell, 8 runs (8 atoms, 560 k-points, spin-polarised): from 36 s to 90 s (both of those: 3 steps) on 16 vCPUs, summing to 6.4 min."]}}